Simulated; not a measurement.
{"material": "Ag on 3C-SiC(110)", "family": "contacts to silicon carbide", "design": {"semiconductor": "3C-SiC", "face": "(110)", "contact": "Ag"}, "name": "Ag on 3C-SiC(110)", "semiconductor": "3C-SiC", "semiconductor_face": "(110)", "contact": "Ag", "contact_structure": "fcc", "contact_space_group": "Fm-3m", "spin": "none, so any magnetic order is left out", "terminating_element": null, "segregated_element": null, "method": "Periodic cells of alternating semiconductor and contact, each with two interfaces and its own orientation of the contact, which takes the strain. The learned potential PET-MAD chose each cell's endings and arrangement. Our DFT code then relaxed all but the semiconductor's middle in r²SCAN (PAW, 480 eV). A barrier joins r²SCAN's Fermi level to the bulk's HSE06 band edges through the electrostatic potential in that middle, with spin–orbit coupling in the valence edge. It and the interface energy are means of the cell's two interfaces. The interface energy is against the bulk semiconductor and the strained contact, whose strain energy is the learned potential's, at the chemical potentials given, which are in the middle of any range that is left free, and against the pure element for any added atoms. That with no reservoir has each cell at the potentials that favour it least, of those that the two crystals allow. A relaxation has settled once its forces are under 0.12 eV/Å and the next step promises under 0.03 eV, or once they are under 0.35 eV/Å and two steps have gained under 0.03 eV.", "check_against_measurements": {"summary": "This method failed its comparison with measurements on such contacts. Against 8 published barriers of cleanly laid or reacted contacts on bare 6H-SiC, it was 0.39 eV off (root mean square), and 0.18 eV too high on average. Seven more, on oxygen-covered 3C-SiC, were 0.71 eV too low. Over all 15, the difference between two contacts was 0.51 eV off, which is worse than the 0.41 eV of predicting none, and had the right sign in only 12 of 23 pairs that differ by 0.2 eV or more. Most compounds, and interface energies, are unchecked. The calculated gaps are 0.11 to 0.14 eV under the measured ones in Hara's thesis (Kyoto University). So these values are this method's, and aren't known to be a real contact's.", "properties": {}}, "notes": ["every interface is clean and at 0 K; the search lets the outer 3 to 4 Å of each crystal mix, which for a reactive metal can take up most or all of the contact, as that may be only 11 Å thick", "the search is short and can miss the lowest arrangement, and the barriers have no image lowering or band bending", "the k-mesh is shifted to leave out the zone's centre, so states at a band's very edge aren't sampled; a negative barrier means that the Fermi level lies in the band, and its size is rough", "VASP supplied the band edges' small steps from the k-mesh to the true extrema, and the spin–orbit shift"], "caution": "Some of these results are doubtful; see the notes after them.", "electron_barrier_eV": 0.7, "hole_barrier_eV": 1.52, "hse06_band_gap_eV": 2.22, "interface_energy_J_per_m2": 2.6, "interface_energy_with_no_reservoir_J_per_m2": 2.65, "values_are": "means over the cells", "cells_without_a_result": 0, "barrier_standard_error_eV": 0.16, "barrier_standard_error_is": "from the 0.27 eV by which such a contact's cells usually scatter", "chemical_potentials_against_the_elements_eV": {"Si": -0.36, "C": -0.36, "Ag": 0.0}, "cells": [{"contact_face": "(100)", "contact_strains_percent": [6.0, -0.0], "area_angstrom2": 53.6, "formula": "C48Ag42Si48", "electron_barrier_eV": 0.52, "hole_barrier_eV": 1.7, "interface_energy_J_per_m2": 2.69, "k_mesh": [4, 4, 1], "largest_force_eV_per_angstrom": 0.092, "relaxation_settled": true, "thickest_mixed_layer_angstrom": 0.0, "contact_atoms": 42, "contact_atoms_over_3.6_angstrom_from_the_semiconductors": 30, "structure_from_the_learned_potential": {"lattice_angstrom": [[6.157, 0.0, 0.0], [0.0, 8.707, 0.0], [-1.515, 3.625, 32.758]], "species": ["Ag", "Ag", "Ag", "Ag", "Ag", "Ag", "Ag", "Ag", "Ag", "Ag", "Ag", "Ag", "C", "C", "Si", "Si", "C", "C", "Si", "Si", "C", "C", "Si", "Si", "Si", "Si", "C", "C", "Si", "C", "Si", "C", "Si", "C", "Si", "C", "Si", "C", "Si", "C", "Si", "C", "Si", "C", "Si", "C", "Si", "C", "Si", "C", "Si", "C", "Si", "C", "Si", "C", "Si", "C", "Si", "C", "Si", "C", "Si", "C", "Si", "C", "Si", "C", "Si", "C", "Si", "C", "Si", "C", "Si", "C", "Si", "C", "Si", "C", "Si", "C", "Si", "C", "Si", "C", "Si", "C", "Si", "C", "Si", "C", "C", "C", "Si", "Si", "Si", "Si", "C", "C", "Si", "Si", "C", "C", "Si", "Si", "C", "C", "Ag", "Ag", "Ag", "Ag", "Ag", "Ag", "Ag", "Ag", "Ag", "Ag", "Ag", "Ag", "Ag", "Ag", "Ag", "Ag", "Ag", "Ag", "Ag", "Ag", "Ag", "Ag", "Ag", "Ag", "Ag", "Ag", "Ag", "Ag", "Ag", "Ag"], "cartesian_positions_angstrom": [[4.609, 0.467, -12.528], [1.531, 0.467, -12.528], [4.608, 3.361, -12.383], [1.53, 3.361, -12.383], [1.528, 6.16, -12.381], [4.607, 6.16, -12.381], [3.064, 7.754, -10.606], [-0.014, 7.754, -10.605], [-0.008, 1.805, -10.52], [3.071, 1.805, -10.52], [-0.014, 4.867, -10.187], [3.065, 4.867, -10.187], [-0.002, 3.313, -8.471], [3.076, 3.313, -8.471], [4.616, 2.322, -8.4], [1.537, 2.321, -8.399], [3.08, 7.537, -8.403], [6.159, 7.537, -8.403], [1.541, 6.568, -8.353], [4.62, 6.568, -8.353], [1.54, 1.093, -6.973], [4.619, 1.095, -6.972], [3.08, 0.012, -6.978], [0.001, 0.012, -6.977], [3.078, 4.353, -6.919], [-0.0, 4.353, -6.919], [1.539, 5.407, -6.895], [4.618, 5.408, -6.895], [4.617, 6.544, -5.376], [3.078, 3.254, -5.388], [4.617, 2.171, -5.388], [3.077, 7.636, -5.401], [1.539, 6.544, -5.377], [6.157, 3.253, -5.388], [1.539, 2.17, -5.388], [6.157, 7.636, -5.401], [0.0, 0.0, -3.848], [4.618, 5.442, -3.848], [0.0, 4.354, -3.848], [4.618, 1.088, -3.848], [3.079, 0.0, -3.848], [1.539, 5.442, -3.848], [3.079, 4.354, -3.848], [1.539, 1.088, -3.848], [1.539, 2.177, -2.309], [0.0, 7.619, -2.309], [1.539, 6.531, -2.309], [0.0, 3.265, -2.309], [4.618, 2.177, -2.309], [3.079, 7.619, -2.309], [4.618, 6.531, -2.309], [3.079, 3.265, -2.309], [3.079, 4.354, -0.77], [1.539, 1.088, -0.77], [3.079, 0.0, -0.77], [1.539, 5.442, -0.77], [6.157, 4.354, -0.77], [4.618, 1.088, -0.77], [6.157, 0.0, -0.77], [4.618, 5.442, -0.77], [4.618, 6.531, 0.77], [3.079, 3.265, 0.77], [4.618, 2.177, 0.77], [3.079, 7.619, 0.77], [1.539, 6.531, 0.77], [0.0, 3.265, 0.77], [1.539, 2.177, 0.77], [0.0, 7.619, 0.77], [0.0, 0.0, 2.309], [4.618, 5.442, 2.309], [0.0, 4.354, 2.309], [4.618, 1.088, 2.309], [3.079, 0.0, 2.309], [1.539, 5.442, 2.309], [3.079, 4.354, 2.309], [1.539, 1.088, 2.309], [1.539, 2.177, 3.848], [0.0, 7.619, 3.848], [1.539, 6.531, 3.848], [0.0, 3.265, 3.848], [4.618, 2.177, 3.848], [3.079, 7.619, 3.848], [4.618, 6.531, 3.848], [3.079, 3.265, 3.848], [3.078, 4.367, 5.377], [1.539, 1.076, 5.386], [3.078, -0.007, 5.389], [1.539, 5.458, 5.4], [-0.0, 4.367, 5.377], [4.617, 1.076, 5.386], [-0.0, -0.007, 5.389], [4.617, 5.459, 5.4], [-0.0, 3.229, 6.894], [3.078, 3.229, 6.894], [4.617, 2.174, 6.92], [1.539, 2.174, 6.92], [4.618, 6.542, 6.979], [1.539, 6.541, 6.979], [3.078, 7.623, 6.972], [0.0, 7.624, 6.972], [-0.002, 4.386, 8.355], [3.077, 4.386, 8.355], [4.616, 5.356, 8.402], [1.538, 5.356, 8.402], [3.079, 0.14, 8.402], [0.0, 0.141, 8.402], [4.617, 1.132, 8.47], [1.539, 1.132, 8.47], [4.628, 2.688, 10.188], [1.549, 2.688, 10.188], [4.626, 8.332, 10.522], [1.547, 8.332, 10.522], [4.642, 5.575, 10.605], [1.563, 5.575, 10.605], [0.011, 1.185, 12.38], [3.09, 1.185, 12.38], [3.096, 3.984, 12.385], [0.018, 3.984, 12.385], [0.016, 6.987, 12.535], [3.094, 6.987, 12.535], [4.633, 2.595, 14.404], [4.632, 8.449, 14.427], [4.634, 5.463, 14.388], [1.554, 2.595, 14.404], [1.554, 8.449, 14.427], [1.556, 5.463, 14.388], [3.093, 1.157, 16.403], [3.094, 6.955, 16.341], [3.094, 4.04, 16.395], [0.015, 1.157, 16.403], [0.015, 6.955, 16.341], [0.015, 4.04, 16.395], [1.554, 8.392, 18.356], [1.554, 5.541, 18.319], [1.554, 2.572, 18.386], [4.632, 8.392, 18.356], [4.633, 5.542, 18.319], [4.633, 2.572, 18.386]]}, "structure_relaxed_in_r2scan": {"lattice_angstrom": [[6.157, 0.0, 0.0], [0.0, 8.707, 0.0], [-1.517, 3.747, 32.814]], "species": ["Ag", "Ag", "Ag", "Ag", "Ag", "Ag", "Ag", "Ag", "Ag", "Ag", "Ag", "Ag", "C", "C", "Si", "Si", "C", "C", "Si", "Si", "C", "C", "Si", "Si", "Si", "Si", "C", "C", "Si", "C", "Si", "C", "Si", "C", "Si", "C", "Si", "C", "Si", "C", "Si", "C", "Si", "C", "Si", "C", "Si", "C", "Si", "C", "Si", "C", "Si", "C", "Si", "C", "Si", "C", "Si", "C", "Si", "C", "Si", "C", "Si", "C", "Si", "C", "Si", "C", "Si", "C", "Si", "C", "Si", "C", "Si", "C", "Si", "C", "Si", "C", "Si", "C", "Si", "C", "Si", "C", "Si", "C", "Si", "C", "C", "C", "Si", "Si", "Si", "Si", "C", "C", "Si", "Si", "C", "C", "Si", "Si", "C", "C", "Ag", "Ag", "Ag", "Ag", "Ag", "Ag", "Ag", "Ag", "Ag", "Ag", "Ag", "Ag", "Ag", "Ag", "Ag", "Ag", "Ag", "Ag", "Ag", "Ag", "Ag", "Ag", "Ag", "Ag", "Ag", "Ag", "Ag", "Ag", "Ag", "Ag"], "cartesian_positions_angstrom": [[4.609, 0.392, -12.55], [1.53, 0.392, -12.55], [4.609, 3.308, -12.424], [1.53, 3.308, -12.424], [1.529, 6.115, -12.416], [4.608, 6.115, -12.416], [3.067, 7.69, -10.606], [-0.011, 7.69, -10.606], [-0.008, 1.759, -10.561], [3.071, 1.759, -10.561], [-0.015, 4.829, -10.22], [3.064, 4.829, -10.22], [-0.003, 3.322, -8.452], [3.075, 3.322, -8.452], [4.615, 2.324, -8.418], [1.536, 2.323, -8.418], [3.078, 7.539, -8.371], [6.156, 7.538, -8.371], [1.539, 6.573, -8.346], [4.617, 6.573, -8.346], [1.537, 1.104, -6.974], [4.616, 1.106, -6.974], [3.077, 0.022, -6.973], [-0.002, 0.022, -6.973], [3.077, 4.354, -6.911], [-0.002, 4.354, -6.911], [1.538, 5.406, -6.892], [4.617, 5.407, -6.892], [4.617, 6.55, -5.382], [3.078, 3.257, -5.377], [4.618, 2.176, -5.392], [3.078, 7.643, -5.394], [1.539, 6.55, -5.382], [6.157, 3.257, -5.377], [1.539, 2.176, -5.392], [6.157, 7.642, -5.394], [0.0, 0.0, -3.848], [4.618, 5.442, -3.848], [0.0, 4.354, -3.848], [4.618, 1.088, -3.848], [3.079, 0.0, -3.848], [1.539, 5.442, -3.848], [3.079, 4.354, -3.848], [1.539, 1.088, -3.848], [1.539, 2.177, -2.309], [0.0, 7.619, -2.309], [1.539, 6.531, -2.309], [0.0, 3.265, -2.309], [4.618, 2.177, -2.309], [3.079, 7.619, -2.309], [4.618, 6.531, -2.309], [3.079, 3.265, -2.309], [3.079, 4.354, -0.77], [1.539, 1.088, -0.77], [3.079, 0.0, -0.77], [1.539, 5.442, -0.77], [6.157, 4.354, -0.77], [4.618, 1.088, -0.77], [6.157, 0.0, -0.77], [4.618, 5.442, -0.77], [4.618, 6.531, 0.77], [3.079, 3.265, 0.77], [4.618, 2.177, 0.77], [3.079, 7.619, 0.77], [1.539, 6.531, 0.77], [0.0, 3.265, 0.77], [1.539, 2.177, 0.77], [0.0, 7.619, 0.77], [0.0, 0.0, 2.309], [4.618, 5.442, 2.309], [0.0, 4.354, 2.309], [4.618, 1.088, 2.309], [3.079, 0.0, 2.309], [1.539, 5.442, 2.309], [3.079, 4.354, 2.309], [1.539, 1.088, 2.309], [1.539, 2.177, 3.848], [0.0, 7.619, 3.848], [1.539, 6.531, 3.848], [0.0, 3.265, 3.848], [4.618, 2.177, 3.848], [3.079, 7.619, 3.848], [4.618, 6.531, 3.848], [3.079, 3.265, 3.848], [3.079, 4.367, 5.382], [1.54, 1.075, 5.379], [3.079, -0.005, 5.391], [1.54, 5.46, 5.392], [0.0, 4.367, 5.381], [4.618, 1.075, 5.38], [0.0, -0.005, 5.391], [4.618, 5.46, 5.392], [0.001, 3.216, 6.89], [3.079, 3.216, 6.89], [4.619, 2.167, 6.916], [1.54, 2.167, 6.916], [4.619, 6.54, 6.971], [1.54, 6.54, 6.971], [3.08, 7.623, 6.972], [0.001, 7.623, 6.971], [-0.0, 4.386, 8.338], [3.079, 4.386, 8.338], [4.618, 5.344, 8.365], [1.54, 5.344, 8.365], [3.081, 0.132, 8.407], [0.002, 0.132, 8.407], [4.62, 1.129, 8.461], [1.542, 1.129, 8.461], [4.63, 2.68, 10.213], [1.552, 2.68, 10.213], [4.628, 8.334, 10.556], [1.549, 8.334, 10.556], [4.635, 5.561, 10.589], [1.556, 5.561, 10.589], [0.012, 1.196, 12.409], [3.09, 1.196, 12.409], [3.093, 4.0, 12.402], [0.014, 4.0, 12.402], [0.013, 6.972, 12.535], [3.092, 6.972, 12.535], [4.631, 2.594, 14.428], [4.631, 8.471, 14.439], [4.632, 5.479, 14.41], [1.553, 2.594, 14.428], [1.553, 8.471, 14.439], [1.553, 5.479, 14.41], [3.092, 1.18, 16.431], [3.092, 6.976, 16.348], [3.093, 4.063, 16.406], [0.014, 1.18, 16.431], [0.014, 6.976, 16.348], [0.014, 4.063, 16.406], [1.553, 8.416, 18.371], [1.553, 5.576, 18.328], [1.553, 2.63, 18.398], [4.631, 8.416, 18.371], [4.632, 5.576, 18.328], [4.631, 2.63, 18.398]]}}, {"contact_face": "(110)", "contact_strains_percent": [6.0, 6.0], "area_angstrom2": 26.8, "formula": "C24Ag18Si24", "electron_barrier_eV": 0.87, "hole_barrier_eV": 1.35, "interface_energy_J_per_m2": 2.46, "k_mesh": [6, 6, 1], "largest_force_eV_per_angstrom": 0.023, "relaxation_settled": true, "thickest_mixed_layer_angstrom": 0.0, "contact_atoms": 18, "contact_atoms_over_3.6_angstrom_from_the_semiconductors": 10, "structure_from_the_learned_potential": {"lattice_angstrom": [[3.079, 4.354, 0.0], [-3.079, 4.354, 0.0], [-1.53, 2.171, 31.219]], "species": ["Ag", "Ag", "Ag", "Ag", "Ag", "Ag", "Si", "Si", "C", "C", "C", "C", "Si", "Si", "Si", "C", "Si", "C", "Si", "C", "Si", "C", "Si", "C", "Si", "C", "Si", "C", "Si", "C", "Si", "C", "Si", "C", "Si", "C", "Si", "C", "Si", "C", "Si", "C", "Si", "C", "Si", "C", "Si", "Si", "C", "C", "C", "C", "Si", "Si", "Ag", "Ag", "Ag", "Ag", "Ag", "Ag", "Ag", "Ag", "Ag", "Ag", "Ag", "Ag"], "cartesian_positions_angstrom": [[-0.037, 0.278, -12.822], [-0.037, 4.632, -12.822], [1.521, 2.457, -11.344], [-1.557, 2.457, -11.345], [-0.014, 0.405, -10.068], [-0.014, 4.758, -10.068], [-1.54, 2.243, -8.438], [1.539, 2.242, -8.437], [-0.0, 3.248, -8.445], [-0.0, 7.602, -8.445], [-1.539, 5.433, -6.936], [1.54, 5.434, -6.937], [0.0, 0.0, -6.939], [0.001, 4.354, -6.939], [-1.54, 6.534, -5.391], [-0.001, 7.621, -5.387], [-1.54, 2.18, -5.391], [-0.001, 3.268, -5.387], [-3.079, 4.354, -3.848], [-1.539, 5.442, -3.848], [0.0, 4.354, -3.848], [1.539, 5.442, -3.848], [-1.539, 6.531, -2.309], [0.0, 7.619, -2.309], [-1.539, 2.177, -2.309], [0.0, 3.265, -2.309], [-3.079, 4.354, -0.77], [-1.539, 5.442, -0.77], [0.0, 4.354, -0.77], [1.539, 5.442, -0.77], [-1.539, 6.531, 0.77], [0.0, 7.619, 0.77], [-1.539, 2.177, 0.77], [0.0, 3.265, 0.77], [-3.079, 4.354, 2.309], [-1.539, 5.442, 2.309], [0.0, 4.354, 2.309], [1.539, 5.442, 2.309], [-1.539, 6.531, 3.848], [0.0, 7.619, 3.848], [-1.539, 2.177, 3.848], [0.0, 3.265, 3.848], [-3.079, 4.355, 5.393], [-1.54, 5.442, 5.385], [-0.0, 4.355, 5.393], [1.539, 5.442, 5.385], [-1.54, 2.173, 6.94], [1.539, 2.173, 6.94], [-0.0, 3.252, 6.936], [-0.0, 7.606, 6.936], [1.539, 5.419, 8.446], [-1.54, 5.419, 8.446], [0.0, 4.414, 8.437], [0.0, 0.061, 8.438], [-1.538, 2.576, 10.07], [1.541, 2.576, 10.07], [0.0, 4.634, 11.348], [0.0, 0.281, 11.348], [-1.547, 2.452, 12.822], [1.532, 2.451, 12.822], [-0.023, 4.647, 14.195], [-0.023, 0.293, 14.195], [-1.574, 2.471, 15.61], [1.504, 2.471, 15.61], [-0.037, 4.645, 17.027], [-0.037, 0.292, 17.027]]}, "structure_relaxed_in_r2scan": {"lattice_angstrom": [[3.079, 4.354, 0.0], [-3.079, 4.354, 0.0], [-1.539, 2.114, 31.163]], "species": ["Ag", "Ag", "Ag", "Ag", "Ag", "Ag", "Si", "Si", "C", "C", "C", "C", "Si", "Si", "Si", "C", "Si", "C", "Si", "C", "Si", "C", "Si", "C", "Si", "C", "Si", "C", "Si", "C", "Si", "C", "Si", "C", "Si", "C", "Si", "C", "Si", "C", "Si", "C", "Si", "C", "Si", "C", "Si", "Si", "C", "C", "C", "C", "Si", "Si", "Ag", "Ag", "Ag", "Ag", "Ag", "Ag", "Ag", "Ag", "Ag", "Ag", "Ag", "Ag"], "cartesian_positions_angstrom": [[-0.03, 0.338, -12.819], [-0.03, 4.692, -12.819], [1.524, 2.469, -11.355], [-1.554, 2.469, -11.355], [-0.01, 0.4, -10.068], [-0.01, 4.754, -10.068], [-1.538, 2.239, -8.433], [1.541, 2.239, -8.433], [0.001, 3.233, -8.433], [0.001, 7.586, -8.433], [-1.538, 5.428, -6.938], [1.54, 5.428, -6.938], [0.001, -0.004, -6.937], [0.001, 4.349, -6.937], [-1.538, 6.534, -5.39], [0.001, 7.619, -5.384], [-1.538, 2.18, -5.39], [0.001, 3.265, -5.384], [-3.079, 4.354, -3.848], [-1.539, 5.442, -3.848], [0.0, 4.354, -3.848], [1.539, 5.442, -3.848], [-1.539, 6.531, -2.309], [0.0, 7.619, -2.309], [-1.539, 2.177, -2.309], [0.0, 3.265, -2.309], [-3.079, 4.354, -0.77], [-1.539, 5.442, -0.77], [0.0, 4.354, -0.77], [1.539, 5.442, -0.77], [-1.539, 6.531, 0.77], [0.0, 7.619, 0.77], [-1.539, 2.177, 0.77], [0.0, 3.265, 0.77], [-3.079, 4.354, 2.309], [-1.539, 5.442, 2.309], [0.0, 4.354, 2.309], [1.539, 5.442, 2.309], [-1.539, 6.531, 3.848], [0.0, 7.619, 3.848], [-1.539, 2.177, 3.848], [0.0, 3.265, 3.848], [-3.079, 4.356, 5.391], [-1.539, 5.441, 5.384], [0.0, 4.356, 5.391], [1.539, 5.441, 5.385], [-1.54, 2.17, 6.938], [1.539, 2.171, 6.938], [-0.0, 3.249, 6.94], [-0.0, 7.603, 6.94], [1.539, 5.409, 8.434], [-1.539, 5.409, 8.434], [-0.0, 4.415, 8.434], [-0.0, 0.061, 8.434], [-1.538, 2.571, 10.074], [1.54, 2.571, 10.074], [-0.003, 4.632, 11.365], [-0.003, 0.278, 11.365], [-1.555, 2.484, 12.827], [1.524, 2.484, 12.827], [-0.023, 4.697, 14.186], [-0.023, 0.344, 14.186], [-1.568, 2.529, 15.587], [1.51, 2.529, 15.587], [-0.031, 4.683, 16.99], [-0.031, 0.33, 16.99]]}}, {"contact_face": "(110)", "contact_strains_percent": [6.0, 6.0], "area_angstrom2": 40.2, "formula": "C34Ag25Si36", "electron_barrier_eV": 0.72, "hole_barrier_eV": 1.51, "interface_energy_J_per_m2": 2.65, "rough_electron_barriers_at_the_semiconductors_upper_and_lower_faces_from_the_field_in_its_middle_eV": [0.51, 0.92], "k_mesh": [6, 4, 1], "largest_force_eV_per_angstrom": 0.053, "relaxation_settled": true, "thickest_mixed_layer_angstrom": 0.0, "contact_atoms": 25, "contact_atoms_over_3.6_angstrom_from_the_semiconductors": 14, "structure_from_the_learned_potential": {"lattice_angstrom": [[3.079, 4.354, 0.0], [-6.157, 4.354, 0.0], [-3.334, 3.432, 30.137]], "species": ["Ag", "Ag", "Ag", "Ag", "Ag", "Ag", "Ag", "Ag", "C", "C", "Si", "Si", "Si", "C", "Si", "C", "C", "Si", "C", "Si", "Si", "C", "Si", "C", "Si", "C", "Si", "C", "Si", "C", "Si", "C", "Si", "C", "Si", "C", "Si", "C", "Si", "C", "Si", "C", "Si", "C", "Si", "C", "Si", "C", "Si", "C", "Si", "C", "Si", "C", "Si", "C", "Si", "C", "Si", "C", "Si", "C", "Si", "C", "Si", "C", "Si", "C", "C", "Si", "Si", "C", "Si", "C", "Si", "Si", "C", "Si", "Ag", "Ag", "Ag", "Ag", "Ag", "Ag", "Ag", "Ag", "Ag", "Ag", "Ag", "Ag", "Ag", "Ag", "Ag", "Ag", "Ag"], "cartesian_positions_angstrom": [[-2.193, 4.861, -12.593], [-2.549, 8.834, -12.77], [-1.342, 2.287, -11.639], [-4.397, 6.753, -11.385], [-1.272, 6.971, -11.0], [0.11, 4.622, -10.275], [0.01, 0.448, -10.046], [-2.938, 4.831, -9.974], [0.002, 3.256, -8.479], [-3.075, 3.227, -8.448], [1.541, 2.254, -8.431], [-1.527, 2.229, -8.456], [-1.555, 6.613, -8.392], [-3.083, 7.623, -8.424], [0.002, 4.351, -6.958], [-4.614, 5.435, -6.935], [-1.542, 5.425, -6.933], [-3.081, 4.346, -6.939], [1.536, 5.44, -6.939], [-0.004, 0.012, -6.924], [-1.54, 6.53, -5.386], [-3.083, 3.266, -5.387], [-4.619, 6.535, -5.391], [-3.078, 7.621, -5.382], [-1.542, 2.182, -5.392], [-0.002, 3.27, -5.396], [-3.079, 4.354, -3.848], [-1.539, 5.442, -3.848], [-6.157, 4.354, -3.848], [-4.618, 5.442, -3.848], [0.0, 4.354, -3.848], [-1.539, 1.088, -3.848], [-1.539, 6.531, -2.309], [-3.079, 3.265, -2.309], [-4.618, 6.531, -2.309], [-3.079, 7.619, -2.309], [-1.539, 2.177, -2.309], [0.0, 3.265, -2.309], [-3.079, 4.354, -0.77], [-1.539, 5.442, -0.77], [-6.157, 4.354, -0.77], [-4.618, 5.442, -0.77], [0.0, 4.354, -0.77], [-1.539, 1.088, -0.77], [-1.539, 6.531, 0.77], [-3.079, 3.265, 0.77], [-4.618, 6.531, 0.77], [-3.079, 7.619, 0.77], [-1.539, 2.177, 0.77], [0.0, 3.265, 0.77], [-3.079, 4.354, 2.309], [-1.539, 5.442, 2.309], [-6.157, 4.354, 2.309], [-4.618, 5.442, 2.309], [0.0, 4.354, 2.309], [-1.539, 1.088, 2.309], [-1.539, 6.531, 3.848], [-3.079, 3.265, 3.848], [-4.618, 6.531, 3.848], [-3.079, 7.619, 3.848], [-1.539, 2.177, 3.848], [0.0, 3.265, 3.848], [-3.09, 4.367, 5.376], [-1.543, 5.423, 5.337], [-6.129, 4.348, 5.421], [-4.623, 5.479, 5.422], [-0.008, 4.333, 5.382], [-1.532, 1.051, 5.411], [-3.065, 3.236, 6.877], [-1.483, 6.471, 6.88], [-1.549, 2.146, 6.943], [-3.025, 7.599, 6.992], [1.554, 2.216, 7.016], [-0.05, 3.29, 6.977], [-0.59, 4.682, 8.215], [-5.898, 4.282, 8.6], [-4.454, 5.427, 8.457], [-3.067, 4.219, 8.474], [-1.758, 1.23, 9.447], [-3.593, 6.585, 10.156], [-0.873, 7.175, 10.547], [-1.42, 4.333, 10.534], [-5.893, 4.759, 11.24], [-3.517, 5.029, 12.663], [-1.787, 2.143, 12.136], [0.982, 3.354, 12.082], [0.1, 1.39, 13.902], [-0.827, 5.11, 13.204], [-2.294, 7.394, 13.899], [-2.417, 3.16, 14.626], [-3.921, 5.533, 15.645], [1.21, 3.882, 14.857], [-2.69, 7.81, 16.944], [-0.72, 1.742, 16.479], [-1.032, 5.59, 15.951]]}, "structure_relaxed_in_r2scan": {"lattice_angstrom": [[3.079, 4.354, 0.0], [-6.157, 4.354, 0.0], [-3.31, 3.417, 30.047]], "species": ["Ag", "Ag", "Ag", "Ag", "Ag", "Ag", "Ag", "Ag", "C", "C", "Si", "Si", "Si", "C", "Si", "C", "C", "Si", "C", "Si", "Si", "C", "Si", "C", "Si", "C", "Si", "C", "Si", "C", "Si", "C", "Si", "C", "Si", "C", "Si", "C", "Si", "C", "Si", "C", "Si", "C", "Si", "C", "Si", "C", "Si", "C", "Si", "C", "Si", "C", "Si", "C", "Si", "C", "Si", "C", "Si", "C", "Si", "C", "Si", "C", "Si", "C", "C", "Si", "Si", "C", "Si", "C", "Si", "Si", "C", "Si", "Ag", "Ag", "Ag", "Ag", "Ag", "Ag", "Ag", "Ag", "Ag", "Ag", "Ag", "Ag", "Ag", "Ag", "Ag", "Ag", "Ag"], "cartesian_positions_angstrom": [[-2.164, 4.852, -12.596], [-2.582, 8.856, -12.749], [-1.362, 2.303, -11.612], [-4.452, 6.755, -11.35], [-1.34, 6.948, -11.021], [0.079, 4.625, -10.254], [-0.019, 0.439, -10.035], [-2.978, 4.798, -10.0], [0.006, 3.25, -8.453], [-3.068, 3.209, -8.431], [1.546, 2.25, -8.445], [-1.519, 2.225, -8.452], [-1.546, 6.598, -8.406], [-3.078, 7.608, -8.404], [0.007, 4.356, -6.95], [-4.61, 5.434, -6.939], [-1.537, 5.425, -6.931], [-3.076, 4.345, -6.943], [1.544, 5.436, -6.934], [0.002, 0.01, -6.924], [-1.537, 6.533, -5.389], [-3.078, 3.266, -5.384], [-4.613, 6.536, -5.394], [-3.074, 7.621, -5.378], [-1.538, 2.183, -5.394], [0.003, 3.268, -5.389], [-3.079, 4.354, -3.848], [-1.539, 5.442, -3.848], [-6.157, 4.354, -3.848], [-4.618, 5.442, -3.848], [0.0, 4.354, -3.848], [-1.539, 1.088, -3.848], [-1.539, 6.531, -2.309], [-3.079, 3.265, -2.309], [-4.618, 6.531, -2.309], [-3.079, 7.619, -2.309], [-1.539, 2.177, -2.309], [0.0, 3.265, -2.309], [-3.079, 4.354, -0.77], [-1.539, 5.442, -0.77], [-6.157, 4.354, -0.77], [-4.618, 5.442, -0.77], [0.0, 4.354, -0.77], [-1.539, 1.088, -0.77], [-1.539, 6.531, 0.77], [-3.079, 3.265, 0.77], [-4.618, 6.531, 0.77], [-3.079, 7.619, 0.77], [-1.539, 2.177, 0.77], [0.0, 3.265, 0.77], [-3.079, 4.354, 2.309], [-1.539, 5.442, 2.309], [-6.157, 4.354, 2.309], [-4.618, 5.442, 2.309], [0.0, 4.354, 2.309], [-1.539, 1.088, 2.309], [-1.539, 6.531, 3.848], [-3.079, 3.265, 3.848], [-4.618, 6.531, 3.848], [-3.079, 7.619, 3.848], [-1.539, 2.177, 3.848], [0.0, 3.265, 3.848], [-3.089, 4.372, 5.379], [-1.544, 5.424, 5.334], [-6.128, 4.35, 5.42], [-4.622, 5.486, 5.417], [-0.012, 4.332, 5.384], [-1.536, 1.051, 5.412], [-3.066, 3.235, 6.883], [-1.484, 6.472, 6.876], [-1.552, 2.136, 6.949], [-3.02, 7.61, 6.994], [1.554, 2.229, 7.016], [-0.064, 3.295, 6.986], [-0.639, 4.671, 8.235], [-5.878, 4.274, 8.623], [-4.458, 5.451, 8.45], [-3.11, 4.2, 8.49], [-1.771, 1.131, 9.43], [-3.612, 6.632, 10.145], [-0.871, 7.16, 10.515], [-1.448, 4.335, 10.551], [-5.888, 4.742, 11.253], [-3.516, 5.059, 12.643], [-1.805, 2.107, 12.108], [0.892, 3.404, 11.986], [0.138, 1.44, 13.845], [-0.85, 5.129, 13.216], [-2.275, 7.437, 13.915], [-2.436, 3.178, 14.588], [-3.91, 5.585, 15.601], [1.251, 3.939, 14.78], [-2.664, 7.842, 16.888], [-0.707, 1.771, 16.4], [-1.027, 5.598, 15.929]]}}], "notes_on_the_results": {"notes": ["the search could add or remove atoms at the chemical potentials given, as if from a reservoir, and the interface energy includes what that gained; had the two crystals been their only source, with pure elements left over, the same cells would give 2.65 J/m², or less if those elements reacted in turn", "in cell 3 the thin contact has sheared, changed its structure or lost its order, as most atoms in its middle have left its crystal's sites, and the interface energy includes what that gained"]}, "run_times": ["structure search with the learned potential PET-MAD, 3 runs (66 to 138 atoms): 358 to 789 s each on 16 vCPUs (AMD EPYC).", "r²SCAN relaxation in our DFT code, 3 runs (66 to 138 atoms): 57 to 113 s each on 16 vCPUs (AMD EPYC).", "r²SCAN single point in our DFT code (138 atoms): 276 s on 16 vCPUs (AMD EPYC).", "r²SCAN single point in our DFT code, 2 runs (66 to 95 atoms): 53 to 87 s each on 16 vCPUs (AMD EPYC)."]}